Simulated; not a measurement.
{"formula": "InAl3As4", "space_group": "P-43m", "property": "a dopant's or impurity's charge states, levels and formation energy", "of": {"defect": "Re on In's site"}, "series": ["Guests on In's site in InAl3As4 (P-43m)", "Re on In's site in different crystals"], "results": {"r²SCAN": {"method": {"name": "r²SCAN supercell at one k-point, searched from several starting structures in PBEsol, corrected for its size, and set against HSE06's band edges, with the energies of the states that are stable or nearly so from a larger supercell of 96 atoms", "program": "VASP 6.6.1 for the supercells and the alignment of the band edges, and our DFT code for the host's permittivities, gap in HSE06 and competing phases, with our own scripts for the search, the relaxations and the size correction", "known_error": "As it's run here, against 33 measured levels of 4d and 5d metals on a site (21 in Si or Ge), this method was 0.18 eV off on average, or 14% of the gap (35% at worst), and mostly too high, where guessing mid-gap is 26% off. Any that it didn't find in the gap (5) count as at its edge. That passed our mark. The tests of the method as it's run here weren't blind: the calculation, and our rules for which values count, were refined after results on those cases had been seen, though nothing was fitted to them. Formation energies were checked only for 8 interstitial 3d metals in Si, and were 0.43 eV (16%) from measured ones on average, and mostly too low.", "formation_energies": "They are VASP's, all raised by 0.02 eV, which is our DFT code's difference from it on single points at a charge of 0, each with its own elements. That is because VASP's PAW files here are lighter."}, "values": {"host_band_gap_in_HSE06_eV": 2.15, "stable_charges": [2, 1, 0, -1], "transition_levels": [{"charges": "+2/+1", "above_valence_band_eV": 0.31, "below_conduction_band_eV": 1.84}, {"charges": "+1/0", "above_valence_band_eV": 0.77, "below_conduction_band_eV": 1.38}, {"charges": "0/-1", "above_valence_band_eV": 1.9, "below_conduction_band_eV": 0.25}], "formation_energy_with_fermi_level_at_valence_band_top_eV": {"+3": 2.47, "+2": 1.78, "+1": 2.1, "0": 2.87, "-1": 4.77, "-2": 7.16, "-3": 9.77}, "formation_energy_with_fermi_level_in_mid_gap_eV": 2.87, "growth_for_these_energies": {"favours_the_defect": "most", "chemical_potentials_from_elements_at_0_K_eV": {"Re": 0.0, "In": -0.62}, "in_equilibrium_with": ["the phases into which the crystal would decompose, in its place", "elemental Re", "solid Re₆As₁₃ (structure by analogy)", "solid InAs from the Materials Project"]}, "unpaired_electrons": {"+2": 2, "+1": 1, "0": 0, "-1": 1}, "capture_of_a_carrier": {"charge_before": 1, "captures": "electron", "zero_phonon_line_eV": 1.38, "relaxation_energy_eV": 0.11, "mean_phonon_energy_meV": null, "huang_rhys_factor": null, "classical_barrier_to_nonradiative_capture_eV": null, "emission_peak_if_radiative_eV": 1.27, "emission_width_at_300_K_eV": 0.18}}, "bader_charges": {"method": "Bader's partition of r²SCAN's density in our DFT code, on VASP's structures and spins, in units of e. They are usually much smaller than formal charges.", "by_the_cell's_charge": {"+2": {"guest": 0.59, "atom_that_it_replaces": 0.83, "nearest_neighbours": [{"element": "As", "count": 4, "mean_charge": -1.39, "in_the_perfect_crystal": -1.78}]}, "+1": {"guest": 0.52, "atom_that_it_replaces": 0.83, "nearest_neighbours": [{"element": "As", "count": 4, "mean_charge": -1.5, "in_the_perfect_crystal": -1.78}]}, "0": {"guest": 0.43, "atom_that_it_replaces": 0.83, "nearest_neighbours": [{"element": "As", "count": 4, "mean_charge": -1.61, "in_the_perfect_crystal": -1.78}]}, "−1": {"guest": 0.32, "atom_that_it_replaces": 0.83, "nearest_neighbours": [{"element": "As", "count": 4, "mean_charge": -1.7, "in_the_perfect_crystal": -1.78}]}}}, "second_code": {"method": "Our DFT code repeated the stable states in r²SCAN as single points on VASP's structures and spins, with its own PAW files and its own energies of the elements. It then searched each for a lower electronic state, with the spin free and the atoms held. The structures, the band edges, any change in a larger supercell and any hydrogen-like estimate are taken from the first calculation, so those aren't checked.", "levels_above_valence_band": {"(+2/+1)": {"VASP_eV": 0.31, "dft_eV": 0.33, "difference_as_percent_of_the_gap": 0.7}, "(+1/0)": {"VASP_eV": 0.77, "dft_eV": 0.79, "difference_as_percent_of_the_gap": 0.9}, "(0/−1)": {"VASP_eV": 1.9, "dft_eV": 1.9, "difference_as_percent_of_the_gap": 0.0}}, "formation_energy_from_the_elements_in_mid_gap": {"VASP_eV": 3.47, "dft_eV": 3.49, "difference_as_percent": 0.6}, "search_by_charge": {"+2": "It found no state more than 0.05 eV lower.", "+1": "It found no state more than 0.05 eV lower.", "0": "It found no state more than 0.05 eV lower.", "−1": "It found no state more than 0.05 eV lower."}}, "g0w0": {"method": "Our DFT code ran G₀W₀ from r²SCAN, without spin–orbit coupling, on the host's own cell, with a k-mesh of 3×3×3, and on the defect's closed shells, with the supercell's 48 sites and one k-point. A closed shell's quasiparticle gives the level with the atoms held, and our own code corrects that for the cell's size, taking its charge as a point. VASP's energy of the relaxation that follows is added where an electron leaves, and subtracted where one arrives. A level that takes several electrons at once is the mean of its steps. These levels weren't converged in the cell's size or checked against measurements, and a d or f level can depend strongly on the functional from which G₀W₀ starts.", "host's_gap_eV": 2.34, "levels": {"(+1/0)": {"r²SCAN's_level_as_percent_of_HSE06's_gap": 36, "G₀W₀'s_level_above_its_valence_band_eV": 0.85, "as_percent_of_its_gap": 36, "steps": [{"from_charge": 0, "to_charge": 1, "G₀W₀'s_level_with_the_atoms_held_eV": 0.77, "r²SCAN's_relaxation_energy_eV": 0.09}]}, "(0/−1)": {"r²SCAN's_level_as_percent_of_HSE06's_gap": 88, "G₀W₀'s_level_above_its_valence_band_eV": 2.02, "as_percent_of_its_gap": 86, "steps": [{"from_charge": 0, "to_charge": -1, "G₀W₀'s_level_with_the_atoms_held_eV": 2.18, "r²SCAN's_relaxation_energy_eV": 0.14, "change_in_a_larger_supercell_eV": -0.03}]}}}}, "HSE06": {"method": {"name": "HSE06 supercell at one k-point, with the atoms relaxed from where r²SCAN left them after a search in PBEsol, and corrected for its size, with r²SCAN's changes of energy in a larger supercell of 96 atoms", "program": "Our DFT code, after the semilocal runs in VASP 6.6.1, with our own scripts for the search, the relaxations and the size correction", "known_error": "As it's run here, against 33 measured levels of 4d and 5d metals on a site (21 in Si or Ge), this method was 0.12 eV off on average, or 10% of the gap (32% at worst), and mostly too high, where guessing mid-gap is 26% off. Any that it didn't find in the gap (6) count as at its edge. That passed our mark. The tests of the method as it's run here weren't blind: the calculation, and our rules for which values count, were refined after results on those cases had been seen, though nothing was fitted to them."}, "values": {"host_band_gap_eV": 2.15, "stable_charges": [2, 1, 0, -1], "transition_levels": [{"charges": "+2/+1", "above_valence_band_eV": 0.17, "below_conduction_band_eV": 1.98}, {"charges": "+1/0", "above_valence_band_eV": 0.69, "below_conduction_band_eV": 1.46}, {"charges": "0/-1", "above_valence_band_eV": 1.84, "below_conduction_band_eV": 0.31}], "capture_of_a_carrier": {"charge_before": 1, "captures": "electron", "zero_phonon_line_eV": 1.46, "relaxation_energy_eV": 0.09, "mean_phonon_energy_meV": null, "huang_rhys_factor": null, "classical_barrier_to_nonradiative_capture_eV": null, "emission_peak_if_radiative_eV": 1.37, "emission_width_at_300_K_eV": 0.16}}}, "DD-RSH-CAM": {"method": {"name": "DD-RSH-CAM supercell at one k-point, with the atoms relaxed from where r²SCAN left them after a search in PBEsol, and corrected for its size, with r²SCAN's changes of energy in a larger supercell of 96 atoms", "program": "Our DFT code, after the semilocal runs in VASP 6.6.1, with our own scripts for the search, the relaxations and the size correction", "known_error": "As it's run here, against 31 measured levels of 4d and 5d metals on a site (21 in Si or Ge), this method was 0.17 eV off on average, or 13% of the gap (32% at worst), and mostly too high, where guessing mid-gap is 25% off. Any that it didn't find in the gap (6) count as at its edge. That passed our mark. It gave no value for 2 more. The tests of the method as it's run here weren't blind: the calculation, and our rules for which values count, were refined after results on those cases had been seen, though nothing was fitted to them."}, "values": {"host_band_gap_eV": 2.26, "stable_charges": [2, 1, 0, -1], "transition_levels": [{"charges": "+2/+1", "above_valence_band_eV": 0.25, "below_conduction_band_eV": 2.01}, {"charges": "+1/0", "above_valence_band_eV": 0.72, "below_conduction_band_eV": 1.54}, {"charges": "0/-1", "above_valence_band_eV": 1.71, "below_conduction_band_eV": 0.55}], "capture_of_a_carrier": {"charge_before": 1, "captures": "electron", "zero_phonon_line_eV": 1.54, "relaxation_energy_eV": 0.09, "mean_phonon_energy_meV": null, "huang_rhys_factor": null, "classical_barrier_to_nonradiative_capture_eV": null, "emission_peak_if_radiative_eV": 1.45, "emission_width_at_300_K_eV": 0.16}}}}, "agreement": "The functionals r²SCAN, HSE06 and DD-RSH-CAM agree that this defect can turn positive (a donor level) or negative (an acceptor level), and that it is stable at a charge of +2, +1, 0 and −1. A level counts here however deep it is, and needn't dope the crystal. Of the levels that can be compared, (0/−1) differs most: r²SCAN, HSE06 and DD-RSH-CAM put it 88%, 86% and 76% of the way up their gaps, and differ by 12% of the gap. These results aren't independent: the hybrids start from r²SCAN's structures and spins, or from each other's, and try no other charge, and r²SCAN takes HSE06's band edges. At a charge of −1 their spins differ, with a net moment of 1 μB in r²SCAN, 5 μB in HSE06 and 5 μB in DD-RSH-CAM.", "formation_energy_from_the_elements_in_mid_gap": {"about": "The guest comes from its element at 0 K, and any atom that it replaces returns to its own, so no compound limits their chemical potentials. The Fermi level is in the middle of HSE06's gap, and each method has its own lowest charge there. The elements have r²SCAN's structures and magnetic orders in each method, but for weak moments and moves worth under 0.05 eV, and any change that r²SCAN found in a larger supercell is added in each, unless the notes on HSE06 say otherwise. Unless it's noted otherwise, the r²SCAN and rev-vdW-DF2 values are VASP's, shifted by our DFT code's difference from it on single points in r²SCAN. The HSE06 value comes from the same code and supercells as its levels, with no dispersion forces. The rev-vdW-DF2 value comes from single points in VASP on r²SCAN's structures and spins, at each charge within 0.5 eV of the lowest in r²SCAN. HSE06's and rev-vdW-DF2's formation energies haven't been checked against measurements. HSE06's value rests on elemental Re, and a hybrid is poorly suited to a metal with partly filled d bands.", "r²SCAN": {"program": "VASP, shifted towards our DFT code", "charge": 0, "energy_eV": 3.49}, "HSE06": {"program": "our DFT code", "charge": 0, "energy_eV": 3.36, "by_charge_with_fermi_level_at_valence_band_top_eV": {"+2": 2.5, "+1": 2.67, "0": 3.36, "−1": 5.2}}, "rev-vdW-DF2": {"program": "VASP, shifted towards our DFT code", "charge": 0, "energy_eV": 3.37}, "agreement": {"on_the_sign": "they agree", "spread_eV": 0.13, "spread_as_percent_of_the_mean_size": 4}}, "explaining_quantities": {"about": "These are for the first supercell, and the charges that came out stable, except those whose energy is only an estimate. Each functional relaxes from the last one's structure, and stops once it's predicted to gain under 8 meV more (16 in r²SCAN, after its first step), so distances may be a few hundredths of an Å off its own minimum, or still the last one's. One k-point can split bonds that should be equal, by as much as 6% for a soft centre in a narrow gap, and so a splitting of that size doesn't show a real distortion. A guest's move off its site may be false too. Orbitals are Kohn–Sham ones at the supercell's one k-point, which misses the band edges, and count from that functional's own valence-band top with no correction for the cell's charge, so they aren't transition levels. The nearest atoms needn't all be bonded.", "host_band_edges_on_r²SCAN's_structure_with_the_mean_potentials_aligned": {"r²SCAN": {"valence_band_top_eV": 0.0, "conduction_band_bottom_eV": 1.87}, "HSE06": {"valence_band_top_eV": -0.21, "conduction_band_bottom_eV": 1.94}}, "host_static_permittivity_in_r²SCAN_principal_values": [11.2, 11.2, 11.2], "r²SCAN": {"moments_and_shares": "within VASP's atomic spheres", "nearest_atoms_of_the_replaced_atom_Å": {"As": [2.61, 2.61, 2.61, 2.61]}, "by_charge": {"+2": {"nearest_atoms_Å": {"As": [2.43, 2.43, 2.43, 2.43]}, "guest_off_its_site_Å": 0.01, "largest_move_of_a_host_atom_Å": 0.19, "the_cell's_moment_μB": 2, "moment_on_the_guest_μB": 1.53, "highest_filled_orbital": {"eV": -0.46, "percent_on_the_guest": 18}, "lowest_empty_orbital": {"eV": 0.54, "percent_on_the_guest": 74}}, "+1": {"nearest_atoms_Å": {"As": [2.43, 2.43, 2.44, 2.44]}, "guest_off_its_site_Å": 0.01, "largest_move_of_a_host_atom_Å": 0.18, "the_cell's_moment_μB": 1, "moment_on_the_guest_μB": 0.79, "highest_filled_orbital": {"eV": 0.38, "percent_on_the_guest": 74}, "lowest_empty_orbital": {"eV": 0.78, "percent_on_the_guest": 76}}, "0": {"nearest_atoms_Å": {"As": [2.43, 2.43, 2.44, 2.44]}, "guest_off_its_site_Å": 0.01, "largest_move_of_a_host_atom_Å": 0.18, "the_cell's_moment_μB": 0, "highest_filled_orbital": {"eV": 0.65, "percent_on_the_guest": 76}, "lowest_empty_orbital": {"eV": 1.69, "percent_on_the_guest": 59}}, "-1": {"nearest_atoms_Å": {"As": [2.43, 2.44, 2.44, 2.44]}, "guest_off_its_site_Å": 0.09, "largest_move_of_a_host_atom_Å": 0.23, "the_cell's_moment_μB": 1, "moment_on_the_guest_μB": 0.5, "highest_filled_orbital": {"eV": 1.5, "percent_on_the_guest": 61}, "lowest_empty_orbital": {"eV": 2.0, "percent_on_the_guest": 56}}}}, "HSE06": {"moments_and_shares": "Hirshfeld's and Voronoi's, in our DFT code", "nearest_atoms_of_the_replaced_atom_Å": {"As": [2.6, 2.6, 2.6, 2.6]}, "by_charge": {"+2": {"nearest_atoms_Å": {"As": [2.41, 2.41, 2.42, 2.42]}, "guest_off_its_site_Å": 0.03, "largest_move_of_a_host_atom_Å": 0.21, "the_cell's_moment_μB": 2, "moment_on_the_guest_μB": 1.49, "highest_filled_orbital": {"eV": -0.53, "percent_on_the_guest": 5}, "lowest_empty_orbital": {"eV": 0.96, "percent_on_the_guest": 53}}, "+1": {"nearest_atoms_Å": {"As": [2.42, 2.42, 2.42, 2.42]}, "guest_off_its_site_Å": 0.02, "largest_move_of_a_host_atom_Å": 0.2, "the_cell's_moment_μB": 1, "moment_on_the_guest_μB": 0.78, "highest_filled_orbital": {"eV": 0.1, "percent_on_the_guest": 46}, "lowest_empty_orbital": {"eV": 1.27, "percent_on_the_guest": 55}}, "0": {"nearest_atoms_Å": {"As": [2.41, 2.42, 2.42, 2.42]}, "guest_off_its_site_Å": 0.02, "largest_move_of_a_host_atom_Å": 0.2, "the_cell's_moment_μB": 0, "highest_filled_orbital": {"eV": 0.4, "percent_on_the_guest": 51}, "lowest_empty_orbital": {"eV": 2.07, "percent_on_the_guest": 32}}, "-1": {"nearest_atoms_Å": {"As": [2.54, 2.54, 2.54, 2.54]}, "guest_off_its_site_Å": 0.01, "largest_move_of_a_host_atom_Å": 0.06, "the_cell's_moment_μB": 5, "moment_on_the_guest_μB": 3.52, "highest_filled_orbital": {"eV": 0.86, "percent_on_the_guest": 36}, "lowest_empty_orbital": {"eV": 2.51, "percent_on_the_guest": 26}}}}, "DD-RSH-CAM": {"moments_and_shares": "Hirshfeld's and Voronoi's, in our DFT code", "nearest_atoms_of_the_replaced_atom_Å": {"As": [2.61, 2.61, 2.61, 2.61]}, "by_charge": {"+2": {"nearest_atoms_Å": {"As": [2.41, 2.41, 2.42, 2.42]}, "guest_off_its_site_Å": 0.02, "largest_move_of_a_host_atom_Å": 0.21, "the_cell's_moment_μB": 2, "moment_on_the_guest_μB": 1.62, "highest_filled_orbital": {"eV": -0.54, "percent_on_the_guest": 2}, "lowest_empty_orbital": {"eV": 1.21, "percent_on_the_guest": 53}}, "+1": {"nearest_atoms_Å": {"As": [2.41, 2.41, 2.42, 2.42]}, "guest_off_its_site_Å": 0.02, "largest_move_of_a_host_atom_Å": 0.21, "the_cell's_moment_μB": 1, "moment_on_the_guest_μB": 0.82, "highest_filled_orbital": {"eV": 0.01, "percent_on_the_guest": 44}, "lowest_empty_orbital": {"eV": 1.45, "percent_on_the_guest": 54}}, "0": {"nearest_atoms_Å": {"As": [2.41, 2.41, 2.41, 2.42]}, "guest_off_its_site_Å": 0.02, "largest_move_of_a_host_atom_Å": 0.21, "the_cell's_moment_μB": 0, "highest_filled_orbital": {"eV": 0.25, "percent_on_the_guest": 48}, "lowest_empty_orbital": {"eV": 2.2, "percent_on_the_guest": 31}}, "-1": {"nearest_atoms_Å": {"As": [2.55, 2.55, 2.55, 2.55]}, "guest_off_its_site_Å": 0.01, "largest_move_of_a_host_atom_Å": 0.06, "the_cell's_moment_μB": 5, "moment_on_the_guest_μB": 3.63, "highest_filled_orbital": {"eV": 0.77, "percent_on_the_guest": 32}, "lowest_empty_orbital": {"eV": 2.65, "percent_on_the_guest": 13}}}}}, "structure": {"host": {"relaxed_in": "r²SCAN", "relaxed_by": "our DFT code", "cell": {"a": 5.781}, "sites": [["In", "1a", 0, 0, 0], ["Al", "3c", 0, 0.5, 0.5], ["As", "4e", 0.2605, 0.2605, 0.2605]], "starting_structure": "an ordered model of a disordered alloy, made by putting other elements into a structure from the Materials Project or the Crystallography Open Database and relaxing it with the learned potential PET-OMat"}, "defect_in_r²SCAN": {"supercell_vectors_Å": [[-5.781, -5.781, 5.781], [-5.781, 5.781, 5.781], [-5.781, 0.0, -11.561]], "the_16_nearest_atoms_from_the_guest_by_charge_Å": {"+2": [["As", 1.4, 1.4, 1.4], ["As", 1.41, -1.4, -1.4], ["As", -1.4, 1.4, -1.4], ["As", -1.41, -1.4, 1.4], ["Al", 0.08, -2.89, 2.89], ["Al", -0.07, -2.89, -2.89], ["Al", -2.89, -2.89, -0.07], ["Al", 2.89, -2.89, 0.07], ["Al", -0.05, 2.89, 2.9], ["Al", 0.06, 2.89, -2.91], ["Al", -2.9, -0.06, -2.9], ["Al", -2.91, 2.89, 0.06], ["Al", 2.91, -0.06, 2.89], ["Al", -2.9, 0.06, 2.91], ["Al", 2.91, 2.89, -0.06], ["Al", 2.9, 0.06, -2.91]], "+1": [["As", 1.41, 1.41, 1.39], ["As", -1.41, 1.41, -1.39], ["As", 1.41, -1.41, -1.4], ["As", -1.41, -1.42, 1.4], ["Al", -0.04, -2.87, -2.88], ["Al", 0.05, -2.88, 2.88], ["Al", -2.88, -2.88, -0.04], ["Al", 2.89, -0.04, 2.88], ["Al", -2.88, -0.04, -2.88], ["Al", 2.89, -2.88, 0.04], ["Al", -0.03, 2.88, 2.89], ["Al", 0.03, 2.88, -2.89], ["Al", -2.88, 0.04, 2.89], ["Al", -2.89, 2.89, 0.04], ["Al", 2.88, 0.04, -2.9], ["Al", 2.9, 2.89, -0.05]], "0": [["As", 1.4, 1.41, 1.4], ["As", -1.41, 1.41, -1.39], ["As", 1.42, -1.4, -1.41], ["As", -1.42, -1.39, 1.42], ["Al", -0.02, -2.86, -2.86], ["Al", 0.01, -2.86, 2.87], ["Al", -2.87, -2.86, -0.01], ["Al", 2.87, -2.87, 0.02], ["Al", 0.01, 2.87, -2.87], ["Al", -2.88, -0.01, -2.87], ["Al", 2.87, -0.01, 2.87], ["Al", 2.87, 2.88, -0.02], ["Al", -0.02, 2.88, 2.88], ["Al", 2.87, 0.03, -2.88], ["Al", -2.88, 2.88, 0.03], ["Al", -2.88, 0.03, 2.89]], "-1": [["As", 1.39, 1.46, 1.37], ["As", -1.4, 1.46, -1.36], ["As", 1.48, -1.29, -1.45], ["As", -1.48, -1.29, 1.45], ["Al", 0.0, -2.75, -2.85], ["Al", -0.01, -2.75, 2.86], ["Al", 2.88, -2.76, -0.01], ["Al", -2.89, -2.77, 0.02], ["Al", -2.87, 0.1, -2.84], ["Al", 2.87, 0.1, 2.85], ["Al", -0.01, 2.92, -2.83], ["Al", 0.0, 2.93, 2.84], ["Al", 2.86, 2.94, 0.0], ["Al", -2.86, 2.94, 0.01], ["Al", 2.91, 0.1, -2.89], ["Al", -2.91, 0.1, 2.9]]}}}, "notes": {"on all the methods": ["Charges from +4 to −4 were calculated, in a supercell of 48 atoms whose images lie 10.0 Å apart. There, at one mean-value k-point, away from Γ, VASP relaxed 80 defect structures with PBEsol, and then, with r²SCAN, the best at each charge that the defect held. A relaxation stops, often at its first step in the second functional, once it is predicted to gain under 4 meV more in the first or 8 meV in the second (16 after its first step), and that gain is counted. One that runs out of steps may have up to 50 meV left. The size correction (after Kumagai and Oba) uses a static permittivity of 11.2. Of the structures in PBEsol, 28 began from random distortions, at charges of +2, +1, 0, −1 and −2. Where PBEsol left other forms near the best there, the lowest few were relaxed in r²SCAN too. Last, four in PBEsol began from the best structure of a nearby charge. That stage, with its finds carried to nearby charges, lowered the first supercell's own state by 0.24 eV at −2. At the end the best structure was also tried with the net moment that a hybrid had found in a first pass: 5 μB at −1. That one was relaxed in r²SCAN in the first supercell and, if it was sound there, in the larger one, which decides. At −1 it gave no clearly lower state that is counted in r²SCAN.", "Only the nearest neighbours are listed, so longer bonds may be left out.", "Every value leaves out spin–orbit coupling, which in r²SCAN narrows the host's gap by 0.10 eV (5%). It is strong in the 5d shell of Re, so any level or spin that involves that shell is less sure.", "The host was relaxed with its symmetry kept. On a coarser k-mesh that both codes took, VASP's gap with the supercell's PAW files differs from our DFT code's in HSE06 by +0.001 eV (+0.0%), and in DD-RSH-CAM by +0.015 eV (+0.7%).", "DD-RSH-CAM's share of exact exchange comes from the electronic permittivity in r²SCAN, and wasn't made self-consistent. Fitted to the screening in the random-phase approximation on r²SCAN's bands, its inverse range is 1.19 Å⁻¹.", "The search can still miss a lower structure. In 91 settled defects of a random sample, twelve further random starting structures at each charge that they held lowered the least energy at some Fermi level by over 0.1 eV in 11, in r²SCAN's first supercell. The median of those falls was 0.4 eV (17% of the gap), and the largest 1.9 eV. Counting unstable charges too, 27 of 424 states fell by over 0.1 eV. This record's values include no such further random structures.", "At a charge of −2, the stage with random starts replaced the search's earlier state, for a gain of under 0.5 eV. That earlier state didn't go on to any larger supercell or hybrid, where it could be the lower. ", "To scale any error here, 0.1 eV is 4.6% of this crystal's gap in HSE06. The tests and other runs of ours that the methods' notes cite mostly used earlier builds of the programs."], "on r²SCAN": ["At a charge of −1, HSE06's search found another spin lower, by up to 0.27 eV. That may not have been run or counted in r²SCAN, so its energy there may be too high, and a level wrong or missing.", "Aligned by the mean electrostatic potential, HSE06's valence-band top lies 0.21 eV below r²SCAN's, and its conduction-band bottom 0.07 eV above r²SCAN's, whose gap is 1.87 eV with the supercell's settings. Unless it is said below, a deep level stays put while those edges move, so its depth changes by that edge's shift.", "With r²SCAN, VASP also relaxed the states that are stable or nearly so in a larger supercell, of 96 atoms whose images lie 14.2 Å apart, and corrected them likewise. That changed their energies by −0.12 eV at +2, −0.09 eV at +1, −0.09 eV at 0, −0.12 eV at −1 and +0.06 eV at −2. The results include those changes, while the structures and the relaxation that follows a capture are the first cell's. Any other charge takes the change of the nearest one that was repeated. Counting from the valence-band top, the first cell alone gave (+2/+1) at 0.29 eV; (+1/0) at 0.77 eV; (0/−1) at 1.93 eV.", "At a charge of +2, with two unpaired electrons and 86% of the atoms' spin on one Re, it has 4 As at 2.43 Å, where In had 4 As at 2.61 Å. At a charge of +1, with one unpaired electron and 87% of the atoms' spin on one Re, it has 4 As at 2.44 Å, where In had 4 As at 2.61 Å. At a charge of 0, it has 4 As at 2.44 Å, where In had 4 As at 2.61 Å. At a charge of −1, with one unpaired electron and 76% of the atoms' spin on one Re, it has 4 As at 2.44 Å, where In had 4 As at 2.61 Å.", "At a charge of −2 it or the atoms near it can rearrange, but the best such structure that was found misses being stable by 0.24 eV where it comes nearest: it has 3 Al at 2.55 to 2.59 Å and 6 As at 2.70 to 2.81 Å, where In had 4 As at 2.61 Å (of which 1 As is now 4.67 Å away), and lies 2.4 Å off the site.", "These energies put the crystal 11 meV per atom above its competing phases of other formulas, which is within the functional's error, so it is taken as level with them, which narrows the chemical potentials' range or fixes them.", "At a charge of +1 the defect can capture an electron from the conduction-band bottom, which frees 1.38 eV. The atoms then move, by 0.9 amu^½ Å in mass-weighted distance, and give 0.11 eV to phonons, so the emission peaks at 1.27 eV. Of that relaxation, 0.04 eV is the correction for the cell's size, mostly for the ions' polarisation beyond it. The motion and its forces are only those within the cell. They relax too little within the cell for the phonons' energy to be told from noise, but by a classical estimate the band is 0.18 eV wide at half its height at 300 K. As it came, that energy is 36 meV, for a Huang–Rhys factor of 3.0, which is only for information. The two states' parabolas cross 3.7 eV up, which is the classical barrier to capture without light. Any error in HSE06's gap passes into these energies. This isn't the light of a transition within Re's own d or f shells, which wasn't calculated. With so little relaxation the barrier can't be told from noise either. In our tests of an earlier version of this method in GaN, emission peaks were 0.15 to 0.9 eV too low, or 4 to 26% of its gap.", "Where Re has a partly filled d or f shell, its levels are less sure, since r²SCAN misplaces such a shell.", "With the Fermi level at the valence-band top, the formation energy is 3.40 eV at a charge of +4 and 12.80 eV at −4. By these runs those charges are never stable, and in a larger cell the defect may not keep them.", "The chemical potentials rest on energies at 0 K in r²SCAN, by our DFT code, of the elements, the host and any competing phases, each relaxed within its symmetry and searched for lower magnetic states in small cells. Those phases were picked from lists of known and predicted crystals by earlier calculations and learned potentials' estimates, so one may have been missed. Unmeasured cells that seem to be only the host with a little of the guest weren't counted.", "The potentials depend on a compound of which our lists have no measured structure. If it isn't really so stable, the defect would usually cost less."], "on HSE06": ["Our DFT code then relaxed the perfect cell and 13 of the defect's structures in HSE06, on the same lattice. The perfect cell's atoms moved by up to 0.01 Å, which gained 0.00 eV, and the defect's structures were given the same moves beforehand. The valence-band top and the gap of 2.15 eV are HSE06's by our DFT code for the crystal's own cell, whose atoms were relaxed likewise, but on a k-mesh and with its symmetry kept. That hardly changed the gap.", "At each structure's end our DFT code searched for a lower electronic state, with the net spin free. The atoms were held in that search, so it can miss a state that is lower only once they have moved. At a charge of −1 the state that counts is that search's, with five unpaired electrons, and lies 0.27 eV below the state with three unpaired electrons from which the search began, which is part of its gain on relaxing.", "With r²SCAN, VASP also relaxed the states that are stable or nearly so in a larger supercell, of 96 atoms whose images lie 14.2 Å apart, and corrected them likewise. That changed their energies by −0.12 eV at +2, −0.09 eV at +1, −0.09 eV at 0, −0.12 eV at −1 and +0.06 eV at −2. HSE06 wasn't run in that cell, and its energies at those charges are given the same changes. Any other charge takes the change of the nearest one that was repeated. But the hybrid's state takes −0.05 eV at −1 instead, which is r²SCAN's change for another of its structures or spins.", "As the Fermi level rises through the gap, the defect's charge goes from +2 to +1, then 0, then −1. (+2/+1) lies 0.17 eV above the valence-band top and 1.98 eV below the conduction-band bottom. (+1/0) lies 0.69 eV above the valence-band top and 1.46 eV below the conduction-band bottom. (0/−1) lies 1.84 eV above the valence-band top and 0.31 eV below the conduction-band bottom.", "Counting from the valence-band top, the study from r²SCAN's energies, in the same gap, has (+2/+1) at 0.31 eV; (+1/0) at 0.77 eV; (0/−1) at 1.90 eV.", "At a charge of +2, with two unpaired electrons and 74% of the atoms' spin on one Re, it has 4 As at 2.42 Å, where In had 4 As at 2.60 Å. At a charge of +1, with one unpaired electron and 78% of the atoms' spin on one Re, it has 4 As at 2.42 Å, where In had 4 As at 2.60 Å. At a charge of 0, it has 4 As at 2.42 Å, where In had 4 As at 2.60 Å. At a charge of −1, with five unpaired electrons and 70% of the atoms' spin on one Re, it has 4 As at 2.54 Å, where In had 4 As at 2.60 Å.", "At a charge of −2 it can rearrange, but the best such structure that was found misses being stable by 0.17 eV where it comes nearest: it has 3 Al at 2.55 to 2.59 Å and 6 As at 2.69 to 2.80 Å, where In had 4 As at 2.60 Å (of which 1 As is now 4.66 Å away), and lies 2.4 Å off the site.", "The defect's own relaxation in HSE06 gained 0.02 eV at +4, 0.01 eV at +3, 0.01 eV at +2, 0.01 eV at +1, 0.01 eV at 0, 0.28 eV at −1, 0.02 eV at −2, 0.01 eV at −3 and 0.01 eV at −4.", "At a charge of +1 the defect can capture an electron from the conduction-band bottom, which frees 1.46 eV. The atoms then move, by 0.8 amu^½ Å in mass-weighted distance, and give 0.09 eV to phonons, so the emission peaks at 1.37 eV. Of that relaxation, 0.04 eV is the correction for the cell's size, mostly for the ions' polarisation beyond it. The motion and its forces are only those within the cell. They relax too little within the cell for the phonons' energy to be told from noise, but by a classical estimate the band is 0.16 eV wide at half its height at 300 K. As it came, that energy is 38 meV, for a Huang–Rhys factor of 2.4, which is only for information. The two states' parabolas cross 5.1 eV up, which is the classical barrier to capture without light. Any error in HSE06's gap passes into these energies. This isn't the light of a transition within Re's own d or f shells, which wasn't calculated. With so little relaxation the barrier can't be told from noise either. This hybrid's light, as it's calculated here, wasn't checked against measurement.", "Where Re has a partly filled d or f shell, its levels are less sure, since its starting structures and spins come from semilocal functionals, and a hybrid too can misplace such a shell. That near the valence-band top, and at so high a charge, (+2/+1) may not lie in the gap at all, given the error of the correction for the cell's size."], "on DD-RSH-CAM": ["Our DFT code then relaxed the perfect cell and 13 of the defect's structures in DD-RSH-CAM, on the same lattice. The perfect cell's atoms hardly moved. The valence-band top and the gap of 2.26 eV are DD-RSH-CAM's by our DFT code for the crystal's own cell, whose atoms were relaxed likewise, but on a k-mesh and with its symmetry kept. That hardly changed the gap. DD-RSH-CAM's share of exact exchange falls from 100% at short range to 11% at long range, which is the inverse of the crystal's electronic permittivity, and is half way between at 0.4 Å.", "At each structure's end our DFT code searched for a lower electronic state, with the net spin free. The atoms were held in that search, so it can miss a state that is lower only once they have moved. At a charge of −1 the state that counts is that search's, with five unpaired electrons, and lies 0.42 eV below the state with three unpaired electrons from which the search began, which is part of its gain on relaxing.", "With r²SCAN, VASP also relaxed the states that are stable or nearly so in a larger supercell, of 96 atoms whose images lie 14.2 Å apart, and corrected them likewise. That changed their energies by −0.12 eV at +2, −0.09 eV at +1, −0.09 eV at 0, −0.12 eV at −1 and +0.06 eV at −2. DD-RSH-CAM wasn't run in that cell, and its energies at those charges are given the same changes. Any other charge takes the change of the nearest one that was repeated. But the hybrid's state takes −0.05 eV at −1 instead, which is r²SCAN's change for another of its structures or spins.", "As the Fermi level rises through the gap, the defect's charge goes from +2 to +1, then 0, then −1. (+2/+1) lies 0.25 eV above the valence-band top and 2.01 eV below the conduction-band bottom. (+1/0) lies 0.72 eV above the valence-band top and 1.54 eV below the conduction-band bottom. (0/−1) lies 1.71 eV above the valence-band top and 0.55 eV below the conduction-band bottom.", "Counting from the valence-band top, the study from r²SCAN's energies, in HSE06's gap of 2.2 eV, has (+2/+1) at 0.31 eV; (+1/0) at 0.77 eV; (0/−1) at 1.90 eV. That puts (+2/+1) 1.84 eV, (+1/0) 1.38 eV and (0/−1) 0.25 eV below HSE06's conduction-band bottom.", "At a charge of +2, with two unpaired electrons and 81% of the atoms' spin on one Re, it has 4 As at 2.42 Å, where In had 4 As at 2.61 Å. At a charge of +1, with one unpaired electron and 81% of the atoms' spin on one Re, it has 4 As at 2.41 Å, where In had 4 As at 2.61 Å. At a charge of 0, it has 4 As at 2.41 Å, where In had 4 As at 2.61 Å. At a charge of −1, with five unpaired electrons and 73% of the atoms' spin on one Re, it has 4 As at 2.55 Å, where In had 4 As at 2.61 Å.", "At a charge of −2 it can rearrange, but the best such structure that was found misses being stable by 0.32 eV where it comes nearest: it has 3 Al at 2.55 to 2.58 Å and 6 As at 2.68 to 2.79 Å, where In had 4 As at 2.61 Å (of which 1 As is now 4.64 Å away), and lies 2.4 Å off the site.", "In DD-RSH-CAM some of the charge is in a band at a charge of +3, so that state is left out.", "The defect's own relaxation in DD-RSH-CAM gained 0.02 eV at +4, 0.01 eV at +2, 0.01 eV at +1, 0.01 eV at 0, 0.42 eV at −1, 0.02 eV at −2, 0.01 eV at −3 and 0.02 eV at −4.", "At a charge of +1 the defect can capture an electron from the conduction-band bottom, which frees 1.54 eV. The atoms then move, by 0.9 amu^½ Å in mass-weighted distance, and give 0.09 eV to phonons, so the emission peaks at 1.45 eV. Of that relaxation, 0.04 eV is the correction for the cell's size, mostly for the ions' polarisation beyond it. The motion and its forces are only those within the cell. They relax too little within the cell for the phonons' energy to be told from noise, but by a classical estimate the band is 0.16 eV wide at half its height at 300 K. As it came, that energy is 38 meV, for a Huang–Rhys factor of 2.3, which is only for information. The two states' parabolas cross 6.0 eV up, which is the classical barrier to capture without light. Any error in DD-RSH-CAM's gap passes into these energies. This isn't the light of a transition within Re's own d or f shells, which wasn't calculated. With so little relaxation the barrier can't be told from noise either. This hybrid's light, as it's calculated here, wasn't checked against measurement.", "Where Re has a partly filled d or f shell, its levels are less sure, since its starting structures and spins come from semilocal functionals, and a hybrid too can misplace such a shell. That near the valence-band top, and at so high a charge, (+2/+1) may not lie in the gap at all, given the error of the correction for the cell's size."]}, "run_times": ["HSE06 single point, with a search for lower states, in our DFT code, 2 runs (48 atoms): 61 to 122 s each on 8 vCPUs (AMD EPYC).", "HSE06 relaxation, with a search for lower states, in our DFT code, 14 runs (48 atoms): 112 to 2,621 s each on 8 vCPUs (AMD EPYC, Intel Xeon).", "HSE06 band edges of the host in our DFT code (8 atoms): 9 s on 16 vCPUs (AMD EPYC).", "HSE06 relaxation of the host's own cell in our DFT code (8 atoms): 13 s on 8 vCPUs (AMD EPYC).", "HSE06 band edges of the host in our DFT code (8 atoms): 14 s on 8 vCPUs (AMD EPYC).", "DD-RSH-CAM single point, with a search for lower states, in our DFT code, 2 runs (48 atoms): 98 to 136 s each on 8 vCPUs (AMD EPYC).", "DD-RSH-CAM relaxation, with a search for lower states, in our DFT code, 14 runs (48 atoms): 70 to 3,945 s each on 8 vCPUs (AMD EPYC, Intel Xeon).", "DD-RSH-CAM band edges of the host in our DFT code (8 atoms): 12 s on 16 vCPUs (AMD EPYC).", "DD-RSH-CAM relaxation of the host's own cell in our DFT code (8 atoms): 19 s on 8 vCPUs (AMD EPYC).", "DD-RSH-CAM band edges of the host in our DFT code (8 atoms): 50 s on 8 vCPUs (Intel Xeon).", "HSE06 single point of a reference in our DFT code, 2 runs (1 to 2 atoms): 15 to 20 s each on 8 vCPUs (AMD EPYC).", "r²SCAN single point, with a search for lower states, in our DFT code, 5 runs (48 atoms): 40 to 286 s each on 8 vCPUs (AMD EPYC, Intel Xeon).", "r²SCAN single point of a reference in our DFT code, 2 runs (1 to 2 atoms): 10 to 13 s each on 8 vCPUs (Intel Xeon).", "G₀W₀ of the host in our DFT code (8 atoms): 57 s on 16 vCPUs (Intel Xeon).", "G₀W₀ of a doped supercell in our DFT code (48 atoms): 40 s on 16 vCPUs (AMD EPYC)."]}